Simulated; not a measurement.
{"formula": "C15H14INO", "space_group": "P2_1", "property": "effective masses", "method": {"name": "r²SCAN+rVV10 without spin–orbit coupling or phonons, as the bare bands' conductivity masses, averaged over each edge's carriers at 300 K", "program": "The DFT code and BoltzTraP2 26.3.1"}, "notes": ["A carrier's mass is the harmonic mean over directions.", "The distance to the next band is the least at one k-point, among the states within 0.1 eV of the edge.", "A density-of-states mass gives the effective density of states at 300 K, and can lie under the conductivity mass where a band isn't parabolic.", "Coordinates of k are in the reciprocal axes of the conventional cell.", "The remaining notes are on the crystal's structure and ground state.", "In a crystal of molecules, the gap in r²SCAN+rVV10 was typically 35 to 45% narrower than by G₀W₀ in our tests."], "structure": {"cell": {"a": 6.088, "b": 11.361, "c": 9.257, "beta": 101.96}, "sites": [["C", "2a", 0.0111, 0, 0.0385], ["C", "2a", 0.0319, 0.6773, 0.6214], ["C", "2a", 0.0628, 0.1104, 0.5014], ["C", "2a", 0.0852, 0.2726, 0.3331], ["C", "2a", 0.18, 0.627, 0.1697], ["C", "2a", 0.1896, 0.5302, 0.0788], ["C", "2a", 0.2371, 0.8397, 0.3871], ["C", "2a", 0.278, 0.1412, 0.579], ["C", "2a", 0.2959, 0.3049, 0.4101], ["C", "2a", 0.3614, 0.5599, 0.6725], ["C", "2a", 0.367, 0.6563, 0.278], ["C", "2a", 0.3923, 0.238, 0.5328], ["C", "2a", 0.3911, 0.465, 0.0998], ["C", "2a", 0.4207, 0.9935, 0.7936], ["C", "2a", 0.4314, 0.0898, 0.7019], ["H", "2a", 0.0256, 0.5366, 0.4628], ["H", "2a", 0.007, 0.3192, 0.2335], ["H", "2a", 0.0275, 0.5089, 0.8518], ["H", "2a", 0.0657, 0.9091, 0.0287], ["H", "2a", 0.0272, 0.6788, 0.1537], ["H", "2a", 0.0661, 0.8094, 0.3442], ["H", "2a", 0.151, 0.0585, 0.0324], ["H", "2a", 0.2494, 0.866, 0.5017], ["H", "2a", 0.2729, 0.478, 0.686], ["H", "2a", 0.2697, 0.9406, 0.7799], ["H", "2a", 0.2713, 0.916, 0.3233], ["H", "2a", 0.3915, 0.5641, 0.5602], ["H", "2a", 0.3838, 0.3778, 0.3722], ["H", "2a", 0.521, 0.5622, 0.7515], ["O", "2a", 0.2404, 0.6595, 0.7057], ["N", "2a", 0.3936, 0.7455, 0.3803], ["I", "2a", 0.4143, 0.3142, 0.971]], "relaxed_in": "r²SCAN+rVV10", "starting_structure": "a measured one from the Crystallography Open Database"}, "values": {"electron_mass_mₑ": 6.7, "electron_masses_by_direction_mₑ": {"along b": 4.0, "at 2° from the normal to the bc plane": 7.0, "at 2° from c": 18}, "electron_density_of_states_mass_mₑ": 7.1, "effective_density_of_conduction_states_at_300_K_per_cm3": 4.8e+20, "conduction_bottom_at": "near k = (0.38, 0, −0.14)", "distance_to_the_next_conduction_band_eV": 0.0, "hole_mass_mₑ": 26, "hole_masses_by_direction_mₑ": {"along b": 19, "along [101]": 26, "at 24° from [10−1]": 46}, "hole_density_of_states_mass_mₑ": 18, "effective_density_of_valence_states_at_300_K_per_cm3": 1.9e+21, "valence_top_at": "zone-boundary point k = (0.5, 0, −0.5)", "distance_to_the_next_valence_band_eV": 0.0}, "ground_state": {"method": "r²SCAN+rVV10", "program": "dft", "energy_above_hull_meV_per_atom": 204, "magnetic_order": "none"}, "notes_on_the_results": {"notes": ["The remaining notes are on the crystal's structure and ground state.", "Its volume ends 7% smaller than in the measured structure from which it began. The calculation leaves out thermal and zero-point expansion."], "on_the_method": {"known_error": "We have no test on crystals of molecules or on bands as narrow as its electrons' and holes', whose masses depend strongly on the functional, and whose real carriers often hop as small polarons."}}, "run_times": {"this_property": ["r²SCAN+rVV10 single point with band energies, 6 runs (64 atoms, 20 k-points): from 12 s (bands at 2 k-points) to 6.0 min (bands at 320 k-points) on 16 vCPUs (Intel Xeon), summing to 16 min.", "BoltzTraP2, band interpolation and Boltzmann transport (64 atoms, 5 bands, 465 irreducible k-points): 3 s on 4 vCPUs (Intel Xeon).", "Together these used 4.4 vCPU-hours."]}}